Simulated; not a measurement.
{"formula": "LiScO2", "space_group": "I4_1/amd", "property": "point defect", "of": {"defect": "Cl on O's site"}, "method": {"name": "r²SCAN supercell at one k-point, searched from several starting structures in PBEsol, relaxed in VASP, given its energies by single points in our DFT code, corrected for its size, and set against HSE06's band edges", "program": "VASP 6.6.1 for the supercells' structures, with our DFT code for their energies, our DFT code for the band edges and the permittivity, and pydefect 0.10.1 for the correction", "known_error": "Twenty donors' levels were 0.15 eV from measured ones on average, but the seven deeper than 0.1 eV were 0.4 off and the worst 1.4; formation energies were 0.5 eV off for Schottky and Frenkel pairs, nearly all in halides, and a like calculation of neutral oxygen vacancies was 0.8 eV off. All those tests but the oxygen vacancies' had VASP's energies for the supercells, and not our DFT code's. The cells weren't relaxed again in our DFT code, which would usually change the energies only slightly. A capture's relaxation and emission peak are more sensitive to that."}, "notes": ["Charges from +1 to −1 were calculated, in a supercell of 96 atoms whose images lie 10.0 Å apart. There, at one mean-value k-point, away from Γ, VASP relaxed eleven defect structures with PBEsol, and then, with r²SCAN, the best at each charge that the defect held. A relaxation stops, often at its first step in the second functional, once it is predicted to gain under 4 meV more in the first or 8 meV in the second, and that gain is counted. One that runs out of steps may have up to 50 meV left. The size correction (after Kumagai and Oba) uses a static permittivity of 17 to 35 by axis.", "The remaining notes are on the crystal's structure and ground state.", "The gap in r²SCAN is typically 20 to 30% too narrow, by our tests."], "caution": "Some of these results are doubtful; see the notes after them.", "structure": {"origin_choice": 2, "cell": {"a": 4.18, "c": 9.277}, "sites": [["Li", "4a", 0, 0.75, 0.125], ["Sc", "4b", 0, 0.25, 0.375], ["O", "8e", 0, 0.25, 0.1461]], "relaxed_in": "r²SCAN", "starting_structure": "a calculated one from the Materials Project"}, "values": {"host_band_gap_eV": 5.75, "stable_charges": [1, 0], "further_charges_may_be_stable": true, "transition_levels": [{"charges": "+1/0", "above_valence_band_eV": 5.24, "below_conduction_band_eV": 0.52, "kind": "electron localised at the defect"}], "formation_energy_with_fermi_level_at_valence_band_top_eV": {"+1": -2.41, "0": 2.82}, "formation_energy_with_fermi_level_in_mid_gap_eV": 0.47, "growth_for_these_energies": {"favours_the_defect": "most", "chemical_potentials_from_elements_at_0_K_eV": {"Cl": -4.01, "O": -6.43}, "in_equilibrium_with": ["elemental Sc", "solid Sc₂O₃ from the Materials Project", "solid LiCl from the Materials Project"]}, "unpaired_electrons": {"+1": 0, "0": 1}, "capture_of_a_carrier": {"charge_before": 0, "captures": "hole", "zero_phonon_line_eV": 5.24, "relaxation_energy_eV": 0.93, "mean_phonon_energy_meV": 69, "huang_rhys_factor": 13.5, "classical_barrier_to_nonradiative_capture_eV": 4.97, "emission_peak_if_radiative_eV": 4.3, "emission_width_at_300_K_eV": 0.64}}, "ground_state": {"method": "r²SCAN", "program": "our DFT code", "energy_above_hull_meV_per_atom": 0, "magnetic_order": "none"}, "notes_on_the_results": {"notes": ["Aligned by the mean electrostatic potential, HSE06's valence-band top lies 0.72 eV below r²SCAN's, and its conduction-band bottom 0.49 eV above r²SCAN's, whose gap is 4.55 eV with the supercell's settings. Unless it is said below, a deep level stays put while those edges move, so its depth changes by that edge's shift.", "The formation energies and levels are from single points in our DFT code with r²SCAN, at the same k-point, on the structures that VASP relaxed: the perfect cell's and the defect's at charges of +1 and −1, and also as the trapped electron distorts it. The elements' energies are our DFT code's too, as the chemical potentials are. The structures, the spins, the orbitals that decide which states count and the relaxation that follows a capture are VASP's. So are r²SCAN's own gap and band edges above, and the energy by which the perfect crystal traps a carrier, which therefore compares only roughly with the energies here. Any other structure's energy is VASP's, plus the two codes' difference at the nearest of those charges.", "At the level (+1/0) the electron is localised on a pair of Sc that were 3.04 Å apart. Its energy is taken from the orbital that it fills, in the distorted cell with that orbital empty, since r²SCAN would spread it out, and moves with the conduction-band bottom from r²SCAN to HSE06. It isn't known whether the defect can turn negative, since no starting structure put a second electron into the first one's distortion.", "At a charge of +1, it has 3 Li at 2.30 to 2.46 Å and 3 Sc at 2.38 to 2.59 Å, where O had 3 Li at 2.10 to 2.52 Å and 3 Sc at 2.11 Å, and lies 0.3 Å off the site. At a charge of 0 the defect has the localised electron. It is shared by two Sc, which close from 3.04 to 2.91 Å and hold 50% and 20% of its orbital.", "At a charge of 0 the defect can capture a hole from the valence-band top, which frees 5.24 eV. The atoms then move, by 1.6 amu^½ Å in mass-weighted distance, and give 0.93 eV to phonons, so the emission peaks at 4.30 eV. Of that relaxation, 0.36 eV is the correction for the cell's size, mostly for the ions' polarisation beyond it. The motion and its forces are only those within the cell. By the forces that set off that motion, the phonons' mean energy is 69 meV, and so the Huang–Rhys factor is 14. That makes the band 0.60 eV wide at half its height in the cold, and 0.64 eV at 300 K. The two states' parabolas cross 5.0 eV up, which is the classical barrier to capture without light. Any error in HSE06's gap passes into these energies. Stiff modes rule the phonons' mean energy, so the Huang–Rhys factor is a lower bound. The hole is taken from its band's edge, though by this method it first traps itself in this crystal, by 0.43 eV, which would lower the zero-phonon line by as much. In our tests in GaN, this method's emission peaks were 0.15 to 0.9 eV too low.", "At a charge of −1 the extra electrons spread widely from each of the search's usual starting structures that settled in PBEsol, whose conduction band lies too low. So four distorted starting structures were relaxed again at a k-point where that band lies 0.10 eV higher. The lowest structure that kept those electrons localised gave no such state back at the usual k-point, with its atoms held. A DX centre isn't ruled out.", "By this method an electron also traps itself in the perfect crystal, by 0.19 eV, so no more than the rest of its depth binds it to the defect.", "Cl₂ and O₂ are taken as no richer than at 1000 K and 1 bar, and all else is at 0 K. With the Fermi level less than 2.41 eV above the valence-band top its energy is below zero, so it would form until it had pushed the Fermi level back.", "Only the nearest neighbours are listed, so longer bonds may be left out. HSE06 often makes so wide a gap too narrow, by a few tenths of an eV or, in the widest, by over 2 eV, so levels may lie further from one edge or both than is given, and one just inside the true gap may be missed. The edges' error also passes into the formation energies of charged states, and of those with a shallow or localised carrier.", "The remaining notes are on the crystal's structure and ground state.", "Learned potentials relaxed some other structures of this formula and put them higher, and DFT didn't calculate them, so one may still be lower."]}, "run_times": {"this_property": ["Our DFT code, r²SCAN single point (8 atoms, 128 k-points): 4 s on 4 vCPUs (Intel Xeon 6975P-C).", "Our DFT code, HSE06 single point with band energies (8 atoms, 75 k-points, bands at 2 k-points): 14 s on 16 vCPUs (Intel Xeon).", "Our DFT code, r²SCAN single point with band energies (8 atoms, 245 k-points, bands at 4 k-points): 10 s on 4 vCPUs (Intel Xeon).", "Our DFT code, r²SCAN DFPT Γ-point phonons, permittivity and Born charges with their ground state (8 atoms, 128 k-points, further k-points of its own for the field's response): 22 s on 4 vCPUs (AMD EPYC).", "pydefect, finite-size charge corrections, 18 runs: 2 to 10 s each on 4 vCPUs (AMD EPYC), summing to 68 s.", "Our DFT code, r²SCAN single point, 4 runs (96 atoms, 1 k-point): from 32 s to 54 s (charged cell) on 4 vCPUs (Intel Xeon), summing to 3.1 min.", "Our DFT code, r²SCAN single point with band energies (8 atoms, 245 k-points, bands at 22 k-points): 5 s on 4 vCPUs (Intel Xeon).", "Its runs, timed or not, include those on the perfect crystal, and any on an element, but not those behind its hull of competing phases."]}}